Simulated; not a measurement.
{"formula": "Mg2TeS", "space_group": "P3m1", "property": "point defect", "of": {"defect": "Al on Mg's site", "site": ["Mg", "1b", "1/3", "2/3", 0.4371]}, "method": {"name": "r²SCAN+rVV10 supercell at one k-point, searched from several starting structures in PBEsol, corrected for its size, and set against HSE06's band edges", "program": "VASP 6.6.1, with our DFT code for the band edges and the permittivity, and pydefect 0.10.1 for the correction"}, "notes": ["Charges from +1 to −1 were calculated, in a supercell of 48 atoms whose images lie 11.0 Å apart. There, at one mean-value k-point, away from Γ, VASP relaxed 13 defect structures with PBEsol, and then, with r²SCAN+rVV10, the best at each charge that the defect held. A relaxation stops, often at its first step in the second functional, once it is predicted to gain under 4 meV more in the first or 8 meV in the second, and that gain is counted. One that runs out of steps may have up to 50 meV left. The size correction (after Kumagai and Oba) uses a static permittivity of 7.0 to 7.7 by axis. Of two sites it is on the one that is lowest at a charge of +1, by 0.81 eV in PBEsol. Its other charges were started only there, and on another site its levels may differ.", "Only the nearest neighbours are listed, so longer bonds may be left out.", "The remaining notes are on the crystal's structure and ground state.", "The gap in r²SCAN+rVV10 is typically 20 to 30% too narrow, by our tests.", "With spin–orbit coupling a gap in r²SCAN+rVV10 is usually too narrow, so it needn't be nearer the real one than the gap without."], "caution": "Some of these results are doubtful; see the notes after them.", "structure": {"cell": {"a": 4.275, "c": 6.96}, "sites": [["Mg", "1a", 0, 0, 0], ["Mg", "1b", "1/3", "2/3", 0.4371], ["Te", "1a", 0, 0, 0.5984], ["S", "1b", "1/3", "2/3", 0.0867]], "relaxed_in": "r²SCAN+rVV10", "starting_structure": "a calculated one from the Open Quantum Materials Database"}, "values": {"host_band_gap_eV": 2.4, "stable_charges": [1, 0], "transition_levels": [{"charges": "+1/0", "above_valence_band_eV": 2.33, "below_conduction_band_eV": 0.07, "kind": "shallow donor"}], "formation_energy_with_fermi_level_at_valence_band_top_eV": {"+1": -1.54, "0": 0.78, "-1": 3.7}, "formation_energy_with_fermi_level_in_mid_gap_eV": -0.35, "growth_for_these_energies": {"favours_the_defect": "most", "chemical_potentials_from_elements_at_0_K_eV": {"Al": 0.0, "Mg": -1.14}, "in_equilibrium_with": ["the phases into which the crystal would decompose, in its place", "elemental Al", "solid MgTe from the Materials Project", "solid MgAl₂Te₄ (structure by analogy)"]}}, "ground_state": {"method": "r²SCAN+rVV10", "program": "our DFT code", "energy_above_hull_meV_per_atom": 91, "magnetic_order": "none"}, "notes_on_the_results": {"notes": ["Aligned by the mean electrostatic potential, HSE06's valence-band top lies 0.30 eV below r²SCAN+rVV10's, and its conduction-band bottom 0.03 eV above r²SCAN+rVV10's, whose gap is 2.07 eV with the supercell's settings. These values leave out spin–orbit coupling, which narrows the ground state's gap by 0.27 eV. Unless it is said below, a deep level stays put while those edges move, so its depth changes by that edge's shift.", "The level (+1/0) is shallow: no deeper state of its electron was found by a search that began in PBEsol, and a hydrogen-like model with a calculated band mass of 0.27 free-electron masses binds it by roughly 0.07 eV. No negative state was found to be stable in the gap (though the crossing (+1/−1) lies only 0.22 eV inside the conduction band).", "At a charge of +1, it has 1 S at 2.30 Å and 3 Te at 2.59 Å, where Mg had 1 S at 2.44 Å and 3 Te at 2.71 Å.", "At a charge of −1 it or the atoms near it can rearrange, but the best such structure that was found misses being stable by 0.51 eV where it comes nearest: it has 1 S at 2.39 Å and 2 Te at 2.72 Å, where Mg had 1 S at 2.44 Å and 3 Te at 2.71 Å (of which 1 Te is now 3.87 Å away), and lies 1.5 Å off the site.", "These energies put the crystal 91 meV per atom above its competing phases of other formulas, so it is taken as level with them, which narrows the chemical potentials' range or fixes them.", "With the Fermi level less than 1.54 eV above the valence-band top its energy is below zero, so it would form until it had pushed the Fermi level back. No growth is in equilibrium with so unstable a crystal. Its own atoms' chemical potentials are on average 0.09 eV higher than those that are used, and one element's may be many times that, which would shift the formation energies, but not the levels.", "The remaining notes are on the crystal's structure and ground state.", "Another structure of this formula, one from Alexandria in space group I-42d, lies 35 meV per atom below the crystal."], "on_the_method": {"known_error": "Twenty donors' levels were 0.15 eV from measured ones on average, but the seven deeper than 0.1 eV were 0.4 off and the worst 1.4; formation energies were 0.5 eV off for Schottky and Frenkel pairs, nearly all in halides, and a like calculation of neutral oxygen vacancies was 0.8 eV off."}}, "run_times": {"this_property": ["Our DFT code, r²SCAN single point, 2 runs (4 atoms): 9 s (108 k-points) and 10 s (450 k-points) on 4 vCPUs (AMD EPYC).", "Our DFT code, r²SCAN single point with band energies, 2 runs (4 atoms, 108 k-points): 6 s (bands at 3 k-points) and 11 s (bands at 69 k-points) on 4 vCPUs (AMD EPYC).", "Our DFT code, HSE06 single point (4 atoms, 108 k-points): 23 s on 16 vCPUs (Intel Xeon).", "Our DFT code, r²SCAN single point with band energies (4 atoms, 240 k-points, bands at 4 k-points): 4 s on 4 vCPUs (Intel Xeon).", "Our DFT code, r²SCAN DFPT Γ-point phonons, permittivity and Born charges with their ground state (4 atoms, 196 k-points, further k-points of its own for the field's response): 49 s on 4 vCPUs (Intel Xeon).", "pydefect, finite-size charge corrections, 15 runs: 1 to 3 s each on 4 vCPUs (AMD EPYC), summing to 31 s.", "Its runs, timed or not, include those on the perfect crystal, and any on an element, but not those behind its hull of competing phases."]}}